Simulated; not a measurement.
{"property": "XPS core-level shifts at a defect", "host": "wurtzite AlN", "formula": "AlN", "space_group": "P6_3mc", "defect": "Re on a site of Al", "symbol": "Re_Al(0)", "charge": 0, "series": ["Core-level shifts of the host's atoms around a guest on a site of Al in wurtzite AlN"], "method": "Every value is calculated by DFT, and not measured, in the plane-wave PAW program VASP 6.6.1. The cell has 160 sites, on a lattice from r²SCAN in our DFT code, with one mean-value k-point, a cutoff of 410 eV and the PAW files Al_GW, N and Re_pv. The start is the lowest state of this charge in an earlier search of many sites, shapes and spins, in r²SCAN and HSE06. Its relaxation is in the meta-GGA r²SCAN, as a closed shell. That state's bonds, charges and core levels are used to choose at most three atoms, within 5.5 Å of the defect. On that structure, r²SCAN, the screened hybrid HSE06 and the GGA PBEsol give each one's binding energy as the difference of two total energies (ΔSCF), without and with a whole core hole. Its electron leaves the cell, the valence electrons relax, and the atoms and the other core electrons are held. The hole has no spin, and there is no spin–orbit coupling. Such an energy holds a constant of the PAW file, so only its shift is given, from a reference in the same supercell. Our own code aligns each cell with the perfect one by its far atoms' core levels, and takes out the potential of a charged defect's images, as Kumagai and Oba's point charges (Phys. Rev. B 89, 195205) in the crystal's calculated static permittivity. Bader charges are from critic2, with the smooth valence density summed in the whole density's basins, so they can differ from all-electron ones. The warm-ups start from neutral atoms' density, which in a charged cell draws a harmless warning from VASP's mixer (BRMIX).", "definitions": "A positive shift is to a higher binding energy. It's that between two peaks of one sample, with one Fermi level, in the limit of few defects. A defect that moves the Fermi level also moves all the peaks together, which isn't counted. A charged defect's own potential is counted, with no screening by free carriers or by a nearby defect of the other sign. The initial-state part is from the Kohn–Sham core level in the ground state, and the screening part is the rest, which is negative where the electrons screen the hole better than at the reference. The final state is the one that an SCF with a closed shell reached, and there are no satellites, widths or intensities. Few atoms lie beside a dilute defect, so a shift doesn't show that its peak could be seen. A small v is a vacancy.", "lab_check": "This method missed its lab check, whose mark was a mean miss of 25%. On 36 shifts of a host's atom with one or two known bonds changed, r²SCAN's mean miss was 0.63 eV, or 56% of the measured shifts' mean size (59% in HSE06 and 52% in PBEsol). Of the 34 that were measured at 0.3 eV or more, it gave 33 the right sign and 1 almost no shift, but it gave the smaller shift of Si–H in silicon the wrong sign. All are lines of O, C, Si, Ge or As, so no metal's line was checked, and none was measured at a lone defect in a bulk crystal. They are of the same bond at a surface, at an interface or in a film, where its strain, screening and charge differ. Our shift was too large in 13 of the 14 where our defect was charged (mostly O–H), and too small in 15 of the 22 where it was neutral. On 6 shifts between two forms of a guest, mostly in heavily doped or implanted samples, r²SCAN's mean miss was 2.55 eV (89%), with every sign right. Most of that miss is from two shifts in SiO₂ between forms of opposite charge, which it made about 2.5 times too large.", "known_error": "In our tests in r²SCAN, a cell about twice as large moved 35 shifts at 16 charged defects by a mean 0.02 eV (1.5% of their mean size) and at most 0.08, and 12 shifts at 6 neutral ones by a mean 0.04 eV (6%) and at most 0.15, at a deep defect in silicon. A cutoff of 600 eV with harder PAW files for the light elements moved 20 shifts by a mean 0.01 eV (0.7%). Like atoms' core levels in the perfect cells differ by up to 0.04 eV, and mostly by under 0.01, so a shift of under 0.1 eV means little. Searching 47 defects again, with three times the random moves, found a state that was over 0.1 eV lower at 5 of their 154 stable charges (3%), all in oxides.", "notes": ["Re's own line isn't given, as this defect is the reference for Re's other forms in this crystal.", "In our tests on a few gas molecules, the frozen core of this PAW file for Al put two Al 2p shifts a mean 0.15 eV (12%) off all-electron ΔSCF's in PySCF."], "lines": [{"line": "N 1s", "atom": "N2", "which": "the N whose bonds the defect changes most, or one of several such, which is on or near a site of its own, 2.0 Å from the nearest part of the defect", "neighbours_in_r²SCAN": "3 Al at 1.87 to 1.88 Å and 1 Re at 2.01 Å", "Bader_charge_in_r²SCAN_e": -2.09, "against": "the line of N in the perfect crystal", "shift_eV": {"r²SCAN": 0.07, "HSE06": 0.07, "PBEsol": 0.16}, "agreement_between_methods": "The three methods don't settle the sign, as at least one is within 0.1 eV of zero. They span 0.09 eV, or 90% of their mean size.", "parts_in_r²SCAN_eV": {"initial_state": 0.4, "screening": -0.33}, "alignment_and_images_included_in_r²SCAN_eV": 0.01, "reference_sites_in_r²SCAN": [{"neighbours": "4 Al at 1.89 to 1.90 Å", "Bader_charge_e": -2.4}]}, {"line": "N 1s", "atom": "N6", "which": "of the N at and around the defect, the one with the largest initial-state shift, which is on or near a site of its own, 2.6 Å from the nearest part of the defect", "neighbours_in_r²SCAN": "4 Al at 1.91 to 1.95 Å and 1 Re at 2.58 Å", "Bader_charge_in_r²SCAN_e": -2.36, "against": "the line of N in the perfect crystal", "shift_eV": {"r²SCAN": 0.4, "HSE06": 0.47, "PBEsol": 0.39}, "agreement_between_methods": "The three methods agree on the sign. They span 0.08 eV, or 19% of their mean size.", "parts_in_r²SCAN_eV": {"initial_state": 0.67, "screening": -0.27}, "alignment_and_images_included_in_r²SCAN_eV": 0.01, "reference_sites_in_r²SCAN": [{"neighbours": "4 Al at 1.89 to 1.90 Å", "Bader_charge_e": -2.4}]}, {"line": "Al 2p", "atom": "Al19", "which": "of the Al at and around the defect, the one with the largest initial-state shift, which is on or near a site of its own, 4.5 Å from the nearest part of the defect", "neighbours_in_r²SCAN": "4 N at 1.89 to 1.95 Å", "Bader_charge_in_r²SCAN_e": 2.4, "against": "the line of Al in the perfect crystal", "shift_eV": {"r²SCAN": 0.28, "HSE06": 0.31, "PBEsol": 0.26}, "agreement_between_methods": "The three methods agree on the sign. They span 0.05 eV, or 18% of their mean size.", "parts_in_r²SCAN_eV": {"initial_state": 0.33, "screening": -0.05}, "alignment_and_images_included_in_r²SCAN_eV": 0.01, "reference_sites_in_r²SCAN": [{"neighbours": "4 N at 1.89 to 1.90 Å", "Bader_charge_e": 2.4}]}], "structure_in_r²SCAN": {"shape": "One Re lies 0.41 Å from a 4-fold site of Al, with 5 N at 2.01 to 2.58 Å.", "largest_force_eV_per_Å": 0.03, "triplet_above_the_closed_shell_at_this_structure_and_k_point_eV": 0.67, "nearest_and_most_shifted_atoms": {"columns": "atom, x, y and z (Å from the defect's middle), Bader charge (e), and initial-state shift (eV; Al 2p and N 1s) from its own site in the perfect crystal, or for one of the defect's own atoms from its reference", "rows": ["Re1 0.000 0.000 0.000 +1.20 –", "N2 1.725 -1.000 -0.218 -2.09 +0.40", "N3 -1.726 -0.998 -0.219 -2.09 +0.40", "N4 -0.001 1.996 -0.217 -2.09 +0.39", "N5 0.000 -0.001 2.235 -2.15 +0.19", "N6 0.000 -0.002 -2.584 -2.36 +0.67", "Al7 0.000 1.847 -2.093 +2.40 +0.02", "Al8 1.599 -0.926 -2.095 +2.40 +0.02", "Al9 -1.600 -0.925 -2.096 +2.40 +0.02", "Al10 3.161 0.002 0.435 +2.40 -0.03", "Al11 -3.161 0.004 0.435 +2.40 -0.03", "Al12 1.586 2.740 0.433 +2.40 -0.02", "Al13 -1.586 2.741 0.433 +2.40 -0.02", "Al14 -1.580 -2.744 0.433 +2.40 -0.02", "Al15 1.579 -2.745 0.435 +2.40 -0.02", "Al16 -0.001 1.776 2.853 +2.40 -0.07", "N17 3.104 1.791 -0.179 -2.40 +0.12", "N18 -3.105 1.793 -0.179 -2.40 +0.12", "Al19 0.000 -0.001 -4.532 +2.40 +0.33"]}, "primitive_cell_Å": ["3.1071 0.0000 0.0000", "-1.5536 2.6908 0.0000", "0.0000 0.0000 4.9789"], "supercell_matrix": [[-4, 0, 0], [1, -2, 2], [2, 5, 0]], "nearest_image_Å": 12.4}, "run_times": ["r²SCAN relaxation in VASP, with core levels and a triplet's single point (160 atoms): 667 s on 16 vCPUs (AMD EPYC).", "r²SCAN relaxation of the perfect cell in VASP, with core levels (160 atoms): 205 s on 16 vCPUs (AMD EPYC).", "r²SCAN single point in VASP, and its Bader charges in critic2, 2 runs (160 atoms): 245 to 340 s each on 16 vCPUs (AMD EPYC).", "r²SCAN single points without a core hole and with each, in VASP, from a semilocal warm-up, 3 runs (160 atoms): 252 to 616 s each on 16 vCPUs (AMD EPYC, Intel Xeon).", "HSE06 single point without a core hole, in VASP, from a semilocal warm-up, 2 runs (160 atoms): 627 to 1,071 s each on 16 vCPUs (AMD EPYC, Intel Xeon).", "HSE06 single point with a core hole, in VASP, from a semilocal warm-up, 5 runs (160 atoms): 383 to 721 s each on 16 vCPUs (AMD EPYC).", "PBEsol single points without a core hole and with each, in VASP, from a semilocal warm-up, 3 runs (160 atoms): 89 to 461 s each on 16 vCPUs (AMD EPYC, Intel Xeon).", "PBEsol single point without a core hole, in VASP, from a semilocal warm-up (160 atoms): 59 s on 16 vCPUs (Intel Xeon)."]}